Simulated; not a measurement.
{"title": "Electromigration: the electrons' wind on Si as it jumps into a vacancy of Rh2Si", "method": "Plane-wave PAW DFT, at 570 eV with a Fermi–Dirac smearing of 0.1 eV and no spin–orbit coupling, in a cell of 96 sites at the cold lattice. r²SCAN relaxed this named jump's ends, from shaken starts, and its path, by a nudged elastic band of five images that also tried three routes to the side, and searched its start and top for lower electronic states. Other routes through the crystal weren't searched here. On a spline through that band, and with no further relaxation, 13 images gave self-consistent Hamiltonians on 5×5×5 k-points, which the program projected on s, p and d orbitals on 2×2×2. The highest energy is that of a parabola through the top three. The wind is from our own script, and not from that program. It sets each Hamiltonian into the infinite crystal, solves for the scattered waves at the Fermi level (broadened by 0.06 eV) to all orders, fills them as a current would with one relaxation time for all, and sums their work on the atom and its yielding neighbours. Between images it interpolates the Hamiltonians by a cubic, and takes more points of that wherever the force peaks. PBEsol, RPBE and LAK take the same path, scaled to each one's own volume of the crystal, and start from the same spin state. This is a jump in the bulk, whereas atoms in a thin line mostly move along its boundaries and faces. LAK's energies aren't given.", "our tests": "From cells of 64 sites to ones of 108 or 125, r²SCAN's K changed by 1 to 11% for the own atoms of Al, Cu and Mo, by 9 µΩ·cm (over half of a value near zero) for Rh's, and by 40% for Ni in NiAl. From about 100 sites to twice as many, it changed by 7% for that jump and by 4% for one of Al in CuAl2. Twice as many images changed it by 2% or less for Mn in Cu and Nb in Al3Nb, by 3 and 12 µΩ·cm (17% and nearly all, of values near zero) for Ir in IrAl and Rh in RhSi, and by 6 to 48% for Co in Cu, Rh, Ir, W and Co2Si, whose electronic state seems to switch on the way. A band of 11 images changed it by at most 5% in five crooked jumps, and twice the broadening raised Mo's by 11%. On unrelaxed jumps in PBEsol, a rough second route through the program's own linear response gave the force at the top within about 15% in Cu and Al and 35% in Mo. The single relaxation time is untested, and matters most where electrons and holes nearly cancel.", "lab check": "This method missed its lab check. Against 14 firmly measured effective charges times resistivities, nearly all in noble or simple metals, the main method had the wrong sign in 1 (sodium, whose cold cell distorted), and erred by a factor of 1.7 on average, with a wrong sign counted as tenfold. Against 14 less certain ones it had the wrong sign in 4, and the factor was 3.3. In transition metals its sign was wrong in 3 of 4. Most measurements include the direct force, and laboratories differ severalfold. We found none for Ru, Mo, Rh, Ir, W or a compound.", "host": {"formula": "Rh2Si", "structure": "space group Pnma", "space group": "Pnma (62)", "a, b and c in r²SCAN, Å": [5.46, 3.926, 7.361]}, "jump": {"sites": "from the Si site to another", "length, Å": 3.46, "in units of a, b and c": [-0.5, 0.0, -0.29], "its path, in r²SCAN": "With its copies this jump leads only along chains. By itself it then carries matter only that way, so K along the jump needn't be that of the drift."}, "result": {"about": "K is the current's work over the whole jump, divided by the jump's length, the charge e and the current density. It's negative where the atom is pushed along the electrons' flow, towards the anode, and K over the metal's resistivity is the wind's part of this jump's effective charge Z*. The field's direct force isn't in it. An element's measured Z* combines all the jumps that carry it through the crystal, and a solute's also has the flow of vacancies around it.", "the wind's coefficient K, in µΩ·cm, for a current along the jump": {"r²SCAN": 148, "PBEsol": 146, "RPBE": 148, "LAK": 151}, "K with the Fermi level 0.05 eV lower and higher, in r²SCAN": [147, 149], "direction": "As calculated, with the current along the jump, the wind pushes it against the electrons' flow in each method, and their range is 3% of their mean. K's real sign may be the opposite, since this method often had the wrong sign against the few, uncertain measurements in transition metals. This record's doubts may reach the sign too.", "K for other currents, over the jump's length in their direction, in r²SCAN": {"along a": 148, "along c": 147}, "the size of its mean force at 10 MA/cm², in r²SCAN, eV/µm": 0.15, "the highest energy over the start, with no current, eV": {"r²SCAN": 2.61, "PBEsol": 2.79, "RPBE": 2.42}, "rates": {"about": "The common logarithm of (kT/h) exp(−E/kT), per second, for this jump once the vacancy is there, with the highest energy as E. The prefactor is assumed, so it may be a power of ten or two off. In our tests, larger cells changed such barriers by up to 7%, or by up to about 2.5 powers of ten at 105 °C.", "105 °C": {"r²SCAN": -21.9, "PBEsol": -24.3, "RPBE": -19.4}, "400 °C": {"r²SCAN": -6.4, "PBEsol": -7.7, "RPBE": -5.0}}}, "along the path, in r²SCAN": {"the atom's progress along the jump at each image, Å": [0.1, 0.26, 0.47, 0.75, 1.08, 1.42, 1.75, 2.08, 2.41, 2.75, 3.04, 3.23, 3.36], "energy at each image, eV": [0.0, 0.1, 0.37, 0.89, 1.64, 2.29, 2.6, 2.48, 1.94, 1.16, 0.49, 0.12, 0.0], "K in each stretch between images, µΩ·cm": [22, 40, 89, 154, 168, 146, 152, 180, 196, 203, 227, 306], "its nearest atoms in r²SCAN, Å": {"at the start": ["1 Rh at 2.36", "1 Rh at 2.38", "2 Rh at 2.45", "1 Rh at 2.50", "2 Rh at 2.51", "2 Rh at 2.74"], "at the top": ["1 Rh at 2.16", "3 Rh at 2.22"]}, "the whole defect's resistivity, µΩ·cm per at.%": {"by our script, with Ziman's formula, along the jump": {"at the start": 30.7, "at the middle image": 62.4}, "at the start, as a mean over directions": {"by that formula": 30.9, "by the program's own solver, in r²SCAN": 30.8}}}, "series": ["The electrons' wind on the host atoms in conductors for wiring"], "structures, in r²SCAN": {"crystal": {"primitive vectors, Å": [[0.0, -3.9258, 0.0], [-5.4601, 0.0, 0.0], [0.0, 0.0, -7.3606]], "atoms, Å": ["Si -1.2209 -2.9444 -0.7803", "Si -4.2392 -0.9815 -6.5803", "Si -3.951 -2.9444 -2.9", "Si -1.5091 -0.9815 -4.4607", "Rh -5.319 -0.9815 -1.4412", "Rh -0.1411 -2.9444 -5.9194", "Rh -2.5889 -0.9815 -2.2391", "Rh -2.8712 -2.9444 -5.1215", "Rh -3.5961 -2.9444 -0.5171", "Rh -1.864 -0.9815 -6.8435", "Rh -0.866 -2.9444 -3.1632", "Rh -4.5941 -0.9815 -4.1974"], "supercell, in primitive vectors": [[0, -2, 0], [-2, -1, -1], [2, 1, -1]]}, "the jump's two sites, Å": [[-1.2209, -2.9444, -0.7803], [-3.951, -2.9444, -2.9]], "the atom and its nearest at the start, from its first site": ["Si -0.109 0 -0.025", "Rh -2.461 0 0.222", "Rh 0.261 0 -2.381", "Rh -0.665 1.979 1.303", "Rh -0.665 -1.979 1.303", "Rh 1.071 0 2.175", "Rh 1.353 -1.938 -0.653", "Rh 1.353 1.938 -0.653", "Rh -1.393 -1.995 -1.399", "Rh -1.393 1.996 -1.399", "Rh 3.132 0 0.248", "Rh -1.661 0 2.975", "Si 2.643 0 -2.096", "Si 2.448 1.95 1.553", "Si 2.448 -1.95 1.553", "Si -3.04 1.97 1.542", "Si -3.04 -1.97 1.542", "Si -0.026 -3.922 -0.003", "Si -0.027 3.922 -0.003", "Si -0.416 -1.95 -3.626", "Si -0.416 1.95 -3.626"], "the atom and its nearest at the top, from its first site": ["Si -1.361 -0.003 -1.233", "Rh -2.657 0.001 0.499", "Rh -1.326 -2.199 -1.547", "Rh 0.44 -0.001 -2.529", "Rh -1.327 2.195 -1.544", "Rh -1.667 0 -4.346", "Rh -0.645 -1.895 1.216", "Rh -0.644 1.896 1.218", "Si -0.245 -1.989 -3.729", "Si -0.248 1.989 -3.727", "Rh 1.391 -1.955 -0.7", "Rh 1.391 1.956 -0.7", "Rh -4.105 -2.034 -0.691", "Rh -4.106 2.035 -0.691", "Rh -3.388 -1.933 -3.398", "Rh -3.387 1.933 -3.398", "Rh -5.028 0 -2.354", "Si -3.024 -2.031 1.589", "Si -3.024 2.032 1.589", "Si -5.34 0 0.037"]}, "run_times": ["r²SCAN relaxation of the perfect crystal (12 atoms): 43 s on 8 vCPUs (AMD EPYC).", "r²SCAN relaxations and nudged elastic band in the DFT code (95 atoms): 3,594 s on 16 vCPUs (AMD EPYC).", "r²SCAN single points along a jump, with their models in local orbitals, in the DFT code (95 atoms): 5,045 s on 32 vCPUs (Intel Xeon).", "PBEsol stresses of the perfect crystal, for its volume, in the DFT code (12 atoms): 81 s on 8 vCPUs (AMD EPYC).", "PBEsol single points along a jump, with their models in local orbitals, in the DFT code (95 atoms): 3,740 s on 32 vCPUs (AMD EPYC 9755).", "RPBE stresses of the perfect crystal, for its volume, in the DFT code (12 atoms): 82 s on 8 vCPUs (AMD EPYC).", "RPBE single points along a jump, with their models in local orbitals, in the DFT code (95 atoms): 4,157 s on 32 vCPUs (Intel Xeon).", "LAK stresses of the perfect crystal, for its volume, in the DFT code (12 atoms): 103 s on 8 vCPUs (AMD EPYC).", "LAK single points along a jump, with their models in local orbitals, in the DFT code (95 atoms): 5,553 s on 32 vCPUs (AMD EPYC 9755).", "r²SCAN residual resistivity in the DFT code (95 atoms): 1,034 s on 16 vCPUs (Intel Xeon)."]}